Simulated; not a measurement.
{"formula": "LuOBr", "space_group": "P4/nmm", "property": "Seebeck coefficient against doping and temperature", "of": {"carriers": "holes"}, "method": {"name": "Boltzmann equation at a constant relaxation time, on r²SCAN's bands with spin–orbit coupling and without rVV10", "program": "The DFT code and BoltzTraP2 26.3.1", "known_error": "In our only tests with gaps over 1 eV in r²SCAN, on three oxides and TiCoSb, whose gaps reach 2.2 eV, it fell short of all 14 measured coefficients, typically by a third. Our checks add no k-points between the lines that a note describes, so a value can occasionally be off by several times what they show, above all where many bands cross near an edge, as in a supercell."}, "notes": ["Each mass is that of one parabolic band with as many holes and the same conductivity or Seebeck coefficient.", "The values without an axis are for grains of all orientations side by side.", "While one sign of carrier conducts, the coefficient depends on how the relaxation time changes with energy, and not on its length. The second set of values has scattering in proportion to the density of states, which in doped crystals missed measurements by more, nearly always falling short, and sometimes had the wrong sign.", "Doping only moves the Fermi level in the static crystal's bands, which is crude at 10²¹ per cm³. Phonon drag and polarons are left out, and whether the crystal can be so doped or so heated isn't calculated.", "The remaining notes are on the crystal's structure and ground state.", "A real form can lie above another if it is made at high pressure or temperature. DFT can also misrank two forms, as r²SCAN puts rutile above anatase, and hcp Co above bcc.", "The gap in r²SCAN+rVV10 is typically 20 to 30% too narrow, by our tests."], "caution": "Some of these results are doubtful; see the notes after them.", "values": {"net_doping_per_cm3": [1e+18, 1e+19, 1e+20, 1e+21], "seebeck_coefficient_microvolt_per_K": {"300 K": [577, 381, 205, 72], "600 K": [694, 496, 303, 133], "900 K": [766, 567, 371, 192]}, "seebeck_coefficient_with_scattering_by_density_of_states_microvolt_per_K": {"300 K": [483, 289, 123, 29], "600 K": [605, 408, 218, 63], "900 K": [673, 475, 280, 104]}, "seebeck_coefficient_by_axis_microvolt_per_K": {"a": {"300 K": [599, 403, 221, 76], "600 K": [712, 514, 319, 150], "900 K": [789, 591, 395, 216]}, "c": {"300 K": [554, 359, 185, 67], "600 K": [670, 472, 279, 104], "900 K": [724, 526, 329, 141]}}, "conductivity_over_relaxation_time_1e18_per_ohm_m_s": {"300 K": [0.016, 0.16, 1.5, 12], "600 K": [0.013, 0.13, 1.2, 10], "900 K": [0.01, 0.1, 0.99, 8.7]}, "conductivity_over_relaxation_time_by_axis_1e18_per_ohm_m_s": {"a": {"300 K": [0.012, 0.12, 1.2, 11], "600 K": [0.011, 0.11, 1.1, 9.9], "900 K": [0.0097, 0.097, 0.96, 8.9]}, "c": {"300 K": [0.024, 0.24, 2.0, 14], "600 K": [0.016, 0.16, 1.5, 11], "900 K": [0.011, 0.11, 1.1, 8.3]}}, "fermi_level_below_the_valence_band_top_eV": {"300 K": [-0.1, -0.04, 0.03, 0.15], "600 K": [-0.28, -0.16, -0.04, 0.12], "900 K": [-0.49, -0.31, -0.13, 0.08]}, "conductivity_mass_in_electron_masses": {"300 K": [1.8, 1.8, 1.9, 2.3], "600 K": [2.2, 2.2, 2.3, 2.7], "900 K": [2.8, 2.8, 2.8, 3.2]}, "seebeck_mass_in_electron_masses": {"300 K": [1.9, 1.9, 2.2, 2.5], "600 K": [2.4, 2.4, 2.4, 2.6], "900 K": [2.7, 2.7, 2.8, 3.0]}, "highest_power_factor_over_relaxation_time_1e10_W_per_m_K2_s": {"300 K": 7.9, "600 K": 19, "900 K": 32}, "doping_at_that_power_factor_per_cm3": {"300 K": 4e+20, "600 K": 7e+20, "900 K": 1e+21}, "seebeck_coefficient_at_that_power_factor_microvolt_per_K": {"300 K": 121, "600 K": 153, "900 K": 192}, "gap_of_these_bands_eV": 4.67}, "structure": {"origin_choice": 2, "cell": {"a": 3.743, "c": 8.298}, "sites": [["Lu", "2c", 0.25, 0.25, 0.1334], ["O", "2a", 0.75, 0.25, 0], ["Br", "2c", 0.25, 0.25, 0.67]], "relaxed_in": "r²SCAN+rVV10", "starting_structure": "a measured one from the Crystallography Open Database"}, "ground_state": {"method": "r²SCAN+rVV10", "program": "dft", "energy_above_hull_meV_per_atom": 13, "magnetic_order": "none"}, "notes_on_the_results": {"notes": ["The bands have a gap of 4.67 eV, against a gap of 4.78 eV without spin–orbit coupling.", "Within 0.3 eV of their top, the valence bands have maxima at Γ (one valley) and at Γ (one valley, 0.06 eV lower).", "The sums count the calculated bands' states within 1.2 eV of the band edges, with BoltzTraP2's limit on the Fermi function's argument (fd._FD_XMAX) set to 60. For the second set, our script finds the mean squared velocity at each energy in bins of 0.005 meV, on up to eight randomly shifted k-meshes.", "BoltzTraP2 interpolated the bands from 234 k-points that symmetry leaves distinct, and misses further points near the edges by about 1 meV. The crystal's lattice planes lie up to 8.3 Å apart, so each k-point near a band edge was put on a line of 12 across the zone, at right angles to those planes. As a check, the sums were repeated with lines of half as many, and with a Fourier series that is smoother from one line to the next, each time with other random shifts. That changes the given tables of Seebeck coefficients and conductivities by 1% or less, with a coefficient's size taken as at least 86 μV/K and at most 500.", "The highest power factor is sought among the dopings of 10¹⁷ to 10²¹ per cm³ that give the coefficient the carriers' own sign, and leave the Fermi level within 0.5 eV of the gap. At 900 K it is still rising at one of those limits.", "The remaining notes are on the crystal's structure and ground state.", "The crystal lies 13 meV per atom above another structure of this formula, one from Alexandria in space group R-3m."]}, "run_times": {"this_property": ["r²SCAN single point, 2 runs (6 atoms): 5 s (72 k-points) and 8 s (294 k-points) on 4 vCPUs (AMD EPYC).", "r²SCAN single point with band energies, 2 runs (6 atoms, 72 k-points): 5 s (bands at 3 k-points) and 9 s (bands at 69 k-points) on 4 vCPUs (AMD EPYC).", "r²SCAN+SOC single point with band energies, 3 runs (6 atoms, 72 k-points): from 26 s (bands at 40 k-points) to 29 s (bands at 43 k-points) on 4 vCPUs (Intel Xeon), summing to 81 s.", "r²SCAN+SOC single point with band energies (6 atoms, 72 k-points, bands at 146 k-points): 44 s on 4 vCPUs (Intel Xeon).", "BoltzTraP2, band interpolation and Boltzmann transport, 3 runs (6 atoms, 9 bands): from 13 s (156 irreducible k-points) to 16 s (234 irreducible k-points) on 4 vCPUs (AMD EPYC), summing to 42 s.", "BoltzTraP2, band interpolation and search for valleys (6 atoms, 9 bands, 94 irreducible k-points): 3 s on 4 vCPUs (AMD EPYC).", "Together these used 13 vCPU-minutes."]}}